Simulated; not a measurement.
{"step": "Al(Cp)* → Al* + (Cp)*", "abbreviations": {"Cp": "cyclopentadienyl, C5H5"}, "face": "Al₃Ti(110)", "about": "Part of a network of reactions for the thermal atomic layer deposition of Al3Ti on itself. The slab was cut from the crystal at rev-vdW-DF2's lattice (a = 3.833, c = 8.610 Å), and is 8.1 Å thick, with its lowest 57% of atoms held and Al outermost. In rev-vdW-DF2 it had the lowest surface energy of 23 endings of 9 low-index faces that aren't polar, each in its smallest cell, at chemical potentials midway between those of the film's equilibria with its two neighbouring solids. In rev-vdW-DF2's tests of this slab with Cl, CO and an adatom, a finer k-mesh than the energies' moved an energy of adsorption by up to 0.03 eV (1.9%), a wider cell (where the site was the same) by 0.007 eV (0.5%), and more held layers by 0.07 eV (4.5%), where the percentages are of those energies' mean size.", "method": "Plane-wave PAW DFT in our DFT code. rev-vdW-DF2 made the structures and vibrations, from starts that learned potentials proposed, and r²SCAN+rVV10, optB88-vdW and RPBE are single points on those structures. optB88-vdW is close kin to rev-vdW-DF2, so their agreement shows little, and RPBE has no dispersion, so it binds large fragments too weakly. A star marks what is adsorbed. Each fragment is alone in its cell on a clean face, where a film that grows is crowded and rough. Energies are electronic, with no zero-point energy unless they say so. The slab is Al66Ti18, with its lowest 48 atoms held, in a cell of 1.40 nm² by 25 Å, with a dipole correction. Its k-mesh is 2×2 shifted for structures and 3×3 shifted for energies, which are extrapolated from a Gaussian smearing of 0.2 eV. Each energy had a search for lower electronic states. rev-vdW-DF2's also tested for a magnet, and the other methods have spin only where it found one. Wavenumbers are with the slab held still, so by the reduced mass the stretch of a bond to one of its atoms is too low, by up to about half where that atom is much the lighter. Reactants and products are each at their lowest found, and apart, from runs that aren't among those timed here. Free molecules and solids were relaxed in rev-vdW-DF2 too, in cells and meshes of their own, and each method has one cutoff for them and the slab. Atoms count as bonded within 1.22 times the sum of their covalent radii plus 0.1 Å, and hollows of different stacking aren't told apart.", "search": "The learned potential PET-MAD began 32 scans, and refined the lowest, which it also tried at 24 other places. Another learned potential climbed from 32 copies of the lowest tops. DFT tried 3 of the lowest paths, and a lower one may exist. Moves between sites and conformers are taken to be faster than the step. One calculator jumped between all these structures, which is the likely cause of any warning on its trajectory's energy.", "known_errors": ["Against 15 barriers of small molecules on Ru, Rh, Ir and NiAl, derived from measurements (three are those of functionals that match molecular beams, one of them RPBE), the mean absolute error was 0.41 eV (46% of the mean size) in rev-vdW-DF2, 0.50 (55%) in r²SCAN+rVV10, 0.35 (39%) in optB88-vdW and 0.16 (18%) in RPBE. On average rev-vdW-DF2 put the 7 from the gas 0.56 eV (77%) too low, the 5 splittings on the surface 0.29 eV (31%) too low and the 3 recombinations 0.28 eV (22%) too high. In rev-vdW-DF2, 29 differences between them of over 0.2 eV (0.87 on average) were 58% off, and 86% had the right sign. So rev-vdW-DF2 missed our pass mark (0.2 eV and 25%, with differences under 50% off and 85% right in sign). RPBE met it. Trends between faces are barely tested. No measured case had a halogen, a precursor or a large ligand, or was on Mo or a silicide.", "In all 26 whole reactions that were checked against tabulated enthalpies (of metal halides, carbonyls and RuO₄), all four methods put the way from the gaseous precursor to the film too far uphill, by a mean 1.6 to 1.9 eV a molecule (47% to 57% of the mean size). Their spread doesn't show this error, and how it's shared among the steps is unknown.", "A random 162 steps were searched again on PET-MAD alone, about three times as hard and from another seed. In rev-vdW-DF2 its top was over 0.1 eV lower (about 14% of a typical barrier) in 24, and that much higher in 11. Only 10 of the lower ones were converged saddles that lead to the products, and those were at most 0.5 eV lower.", "As a test of the program alone, VASP made r²SCAN+rVV10 single points on the same structures for 1099 steps of smaller fragments without spin. Its barriers differed from our DFT code's by a mean 0.004 eV (0.6% of their mean size), and by at most 0.03."], "outcome": "The top is a saddle that was converged on DFT's forces, with a negative curvature along its mode. DFT relaxations from its two sides gave the structures before and after it. Those could stop at 0.05 eV/Å, so either may be a shelf and no true minimum.", "top_above_the_reactants_eV": {"rev-vdW-DF2": 0.79, "r²SCAN+rVV10": 0.98, "optB88-vdW": 0.77, "RPBE": 0.92, "range": "0.21 eV, 24% of their mean size (0.21 eV without RPBE)"}, "top_above_the_free_molecule_eV": {"rev-vdW-DF2": -1.15, "r²SCAN+rVV10": -1.34, "optB88-vdW": -1.09, "RPBE": -0.38, "range": "0.96 eV, 97% of their mean size (0.25 eV without RPBE)", "signs": "agree"}, "reaction_energy_eV": {"rev-vdW-DF2": 0.42, "r²SCAN+rVV10": 0.59, "optB88-vdW": 0.38, "RPBE": 0.54, "range": "0.21 eV, 44% of their mean size (0.21 eV without RPBE)", "signs": "agree"}, "rates": {"about": "By transition-state theory, at kT/h over the highest in free energy of the top and the two sides, with no tunnelling, diffusion or count of equivalent paths. Where two fragments meet, a constant is per site, and is to be multiplied by both coverages. The adsorbate's atoms vibrate harmonically on a rigid slab, with imaginary modes and those under 50 cm⁻¹ raised to that, which understates the entropy of what is loosely bound.", "°C": [200, 300, 400], "forward": {"rev-vdW-DF2_zero_point_change_to_the_top_eV": -0.05, "rev-vdW-DF2_prefactor_over_the_top_at_300_°C_per_s": "2.7e+12", "log10_rate_constant_per_s": {"rev-vdW-DF2": [4.6, 6.0, 7.0], "r²SCAN+rVV10": [2.5, 4.3, 5.5], "optB88-vdW": [4.8, 6.1, 7.1], "RPBE": [3.1, 4.8, 6.0], "range": [2.3, 1.8, 1.6], "range_without_RPBE": [2.3, 1.8, 1.6]}}, "backward": {"rev-vdW-DF2_zero_point_change_to_the_top_eV": -0.01, "rev-vdW-DF2_prefactor_over_the_top_at_300_°C_per_s": "2.4e+12", "log10_rate_constant_per_s": {"rev-vdW-DF2": [8.6, 9.3, 9.7], "r²SCAN+rVV10": [8.4, 9.1, 9.6], "optB88-vdW": [8.4, 9.1, 9.6], "RPBE": [8.5, 9.2, 9.7], "range": [0.2, 0.2, 0.1], "range_without_RPBE": [0.2, 0.2, 0.1]}}, "from_the_gas": {"about": "Of an ideal gas that is trapped at every collision, and then either leaves or takes this step, on 15 sites a nm².", "collisions_per_site_and_s_at_10_Pa": [8400.0, 7600.0, 7100.0], "log10_chance_per_collision": {"rev-vdW-DF2": [0.0, 0.0, 0.0], "r²SCAN+rVV10": [0.0, 0.0, 0.0], "optB88-vdW": [0.0, 0.0, 0.0], "RPBE": [-0.3, -0.6, -0.9], "range": [0.3, 0.6, 0.9], "range_without_RPBE": [0.0, 0.0, 0.0]}}}, "in_rev-vdW-DF2": {"apart": {"Al(Cp)*": "Al to 4 Al and 1 Ti", "Al*": "Al to 5 Al", "(Cp)*": "C to 1 Al (×2)"}, "along_the_path": {"before": {"eV_against_the_top_on_the_structures_mesh": -0.74, "parting_Al1–C6_Å": 2.28, "bonded": "Al to 4 Al and 1 Ti"}, "top": {"eV_against_the_top_on_the_structures_mesh": 0.0, "parting_Al1–C6_Å": 2.56, "bonded": "Al to 5 Al and 1 Ti; C to 1 Al"}, "after": {"eV_against_the_top_on_the_structures_mesh": -0.15, "parting_Al1–C6_Å": 3.49, "bonded": "Al to 5 Al; C to 1 Al"}}, "at_the_top": {"bonds_to_the_slab_Å": {"Al1–Al(s)": [2.61, 2.62, 2.63, 3.09, 3.12], "Al1–Ti(s)": [3.05], "C10–Al(s)": [2.28]}, "own_bonds_Å": {"C2–C4": 1.39, "C4–C6": 1.44, "C6–C8": 1.4, "C2–C10": 1.45, "C8–C10": 1.43}, "bader_charge_e": -0.64, "bader_charges_e": {"Al1": 0.03, "C2": -0.13, "C4": -0.11, "C6": -0.22, "C8": -0.04, "C10": -0.38}, "work_function_eV": {"clean": 4.3, "with_it": 4.1}, "d_band_centre_of_the_bonded_atoms_when_clean_eV": 1.23, "largest_move_of_a_slab_atom_Å": 0.29, "wavenumbers_cm-1": "63i 51 62 69 139 161 205 222 244 560 575 691 711 754 810 816 845 859 968 998 1039 1046 1098 1234 1318 1354 1396 1430 3076 3093 3111 3126 3132", "structure_Å": "Al1 0.00 0.00 1.14; C2 1.94 -2.98 2.47; H3 1.94 -4.05 2.27; C4 0.85 -2.22 2.91; H5 -0.15 -2.60 3.09; C6 1.31 -0.87 3.16; H7 0.75 -0.11 3.70; C8 2.68 -0.83 2.89; H9 3.33 0.04 3.01; C10 3.10 -2.11 2.43; H11 4.12 -2.48 2.53; Ti(s) 1.95 0.00 -1.21; Al(s) -0.75 0.04 -1.38; Al(s) 0.63 -2.30 0.04; Al(s) -2.01 2.12 0.06; Al(s) -2.02 -2.08 0.05; Al(s) 0.66 2.28 0.04; Al(s) 3.36 -2.10 0.16"}}, "notes": ["No barrier was sought between the gas and its adsorbed state."], "run_times": ["a search for a fragment's poses with the learned potential PET-MAD (95 atoms): 667 s on 16 vCPUs (Intel Xeon).", "a search for a step's saddles with the learned potential PET-MAD (95 atoms): 1,250 s on 16 vCPUs (AMD EPYC).", "rev-vdW-DF2 search for a saddle and its ends in our DFT code, with the learned potential PET-MAD choosing the steps, 2 runs (95 atoms): 501 to 751 s each on 16 vCPUs (AMD EPYC, Intel Xeon).", "rev-vdW-DF2 relaxation of a slab in our DFT code (84 atoms): 22 s on 16 vCPUs (AMD EPYC).", "rev-vdW-DF2 single point on a slab in our DFT code, with a search for lower electronic states, 3 runs (84 to 95 atoms): 16 to 228 s each on 16 vCPUs (AMD EPYC, Intel Xeon).", "r²SCAN+rVV10 single point on a slab in our DFT code, with a search for lower electronic states, 2 runs (84 to 95 atoms): 87 to 117 s each on 16 vCPUs (AMD EPYC).", "optB88-vdW single point on a slab in our DFT code, with a search for lower electronic states, 2 runs (84 to 95 atoms): 23 to 43 s each on 16 vCPUs (AMD EPYC).", "RPBE single point on a slab in our DFT code, with a search for lower electronic states, 2 runs (84 to 95 atoms): 21 to 25 s each on 16 vCPUs (AMD EPYC).", "searches for saddles and their ends with a learned potential, and not DFT (95 atoms): 8 s on one shared H100.", "rev-vdW-DF2 force constants of an adsorbate by finite differences in our DFT code, 2 runs (95 atoms): 509 to 651 s each on 16 vCPUs (AMD EPYC, Intel Xeon)."]}